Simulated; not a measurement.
{"formula": "C9H5ClN2O2", "space_group": "P-1", "property": "electric field gradients and quadrupole couplings", "method": {"name": "r²SCAN+rVV10", "program": "dft", "known_error": "In our tests on 74 crystals, 83 quadrupole couplings of various elements lay typically 10% from the measured ones, and within 25% four times in five, though small ones can be far off."}, "notes": ["The gradients are for atoms at rest. Vzz is the tensor's principal value of largest size. A coupling is the size of eQVzz/h, for the isotope's tabulated quadrupole moment Q (Stone, IAEA, INDC(NDS)-0833, 2021). A site's number counts its element's sites in the structure's order.", "Our tests had no ²H, and no ¹⁴N in a molecule. Where water or a CH₃, NH₃ or NH₄ group turns, a measured coupling is an average, and can be far smaller.", "The remaining notes are on the crystal's structure and ground state.", "In a crystal of molecules, the gap in r²SCAN+rVV10 was typically 35 to 45% narrower than by G₀W₀ in our tests."], "caution": "Some of these results are doubtful; see the notes after them.", "structure": {"cell": {"a": 6.562, "b": 6.68, "c": 9.586, "alpha": 82.83, "beta": 75.97, "gamma": 71.61}, "sites": [["C", "2i", 0.0263, 0.1745, 0.2924], ["C", "2i", 0.0364, 0.7035, 0.1322], ["C", "2i", 0.0396, 0.7448, 0.9824], ["C", "2i", 0.1166, 0.6275, 0.3398], ["C", "2i", 0.1482, 0.2866, 0.7651], ["C", "2i", 0.1684, 0.2177, 0.052], ["C", "2i", 0.1828, 0.7885, 0.7315], ["C", "2i", 0.2186, 0.7483, 0.8709], ["C", "2i", 0.3675, 0.2289, 0.7994], ["H", "2i", 0.0574, 0.1442, 0.4005], ["H", "2i", 0.2252, 0.5766, 0.414], ["H", "2i", 0.3809, 0.7198, 0.8922], ["H", "2i", 0.4719, 0.0721, 0.7649], ["H", "2i", 0.4541, 0.3436, 0.75], ["O", "2i", 0.21, 0.6485, 0.1979], ["O", "2i", 0.3502, 0.2303, 0.9532], ["N", "2i", 0.0954, 0.3353, 0.6321], ["N", "2i", 0.1988, 0.1785, 0.1849], ["Cl", "2i", 0.4016, 0.7874, 0.5873]], "relaxed_in": "r²SCAN+rVV10", "starting_structure": "a measured one from the Crystallography Open Database"}, "values": {"sites": {"C1": {"Vzz_1e21_V_per_m2": 2.32, "asymmetry": 0.84}, "C2": {"Vzz_1e21_V_per_m2": 3.35, "asymmetry": 0.8}, "C3": {"Vzz_1e21_V_per_m2": 1.44, "asymmetry": 0.65}, "C4": {"Vzz_1e21_V_per_m2": -3.53, "asymmetry": 0.51}, "C5": {"Vzz_1e21_V_per_m2": -1.87, "asymmetry": 0.38}, "C6": {"Vzz_1e21_V_per_m2": -2.57, "asymmetry": 0.1}, "C7": {"Vzz_1e21_V_per_m2": -3.13, "asymmetry": 0.97}, "C8": {"Vzz_1e21_V_per_m2": 2.71, "asymmetry": 0.22}, "C9": {"Vzz_1e21_V_per_m2": 4.93, "asymmetry": 0.27}, "H1": {"Vzz_1e21_V_per_m2": 2.78, "asymmetry": 0.08, "isotope": "2H", "quadrupole_coupling_size_MHz": 0.192, "highest_NQR_line_MHz": 0.148}, "H2": {"Vzz_1e21_V_per_m2": 2.85, "asymmetry": 0.11, "isotope": "2H", "quadrupole_coupling_size_MHz": 0.197, "highest_NQR_line_MHz": 0.153}, "H3": {"Vzz_1e21_V_per_m2": 2.74, "asymmetry": 0.06, "isotope": "2H", "quadrupole_coupling_size_MHz": 0.19, "highest_NQR_line_MHz": 0.145}, "H4": {"Vzz_1e21_V_per_m2": 2.51, "asymmetry": 0.07, "isotope": "2H", "quadrupole_coupling_size_MHz": 0.174, "highest_NQR_line_MHz": 0.133}, "H5": {"Vzz_1e21_V_per_m2": 2.73, "asymmetry": 0.07, "isotope": "2H", "quadrupole_coupling_size_MHz": 0.188, "highest_NQR_line_MHz": 0.145}, "O1": {"Vzz_1e21_V_per_m2": 13.3, "asymmetry": 0.09, "isotope": "17O", "quadrupole_coupling_size_MHz": 8.26, "highest_NQR_line_MHz": 2.47}, "O2": {"Vzz_1e21_V_per_m2": 17.9, "asymmetry": 0.61, "isotope": "17O", "quadrupole_coupling_size_MHz": 11.1, "highest_NQR_line_MHz": 3.13}, "N1": {"Vzz_1e21_V_per_m2": -8.27, "asymmetry": 0.03, "isotope": "14N", "quadrupole_coupling_size_MHz": 4.09, "highest_NQR_line_MHz": 3.09}, "N2": {"Vzz_1e21_V_per_m2": -8.9, "asymmetry": 0.07, "isotope": "14N", "quadrupole_coupling_size_MHz": 4.4, "highest_NQR_line_MHz": 3.37}, "Cl": {"Vzz_1e21_V_per_m2": 35.3, "asymmetry": 0.1, "Vzz_axis": "towards a neighbouring C", "isotope": "35Cl", "quadrupole_coupling_size_MHz": 69.8, "highest_NQR_line_MHz": 35.0}}}, "ground_state": {"method": "r²SCAN+rVV10", "program": "dft", "energy_above_hull_meV_per_atom": 359, "magnetic_order": "none"}, "notes_on_the_results": {"notes": ["By Löwdin's projections, Cl's p orbital along the axis of Vzz holds 1.26 electrons, and the two across it 1.93 each on average. These counts move charge from anions to cations, so they compare only between sites with like neighbours, and to about 0.03 electron. In our tests such counts followed large changes of a gradient, but not always those of about 10%.", "Where the asymmetry is near 1, Vzz's sign and axis say little.", "The remaining notes are on the crystal's structure and ground state.", "Its volume ends 7% smaller than in the measured structure from which it began. The calculation leaves out thermal and zero-point expansion."]}, "run_times": {"this_property": ["r²SCAN+rVV10 single point with electric field gradients (38 atoms, 120 k-points): 20 s on 16 vCPUs (AMD EPYC).", "r²SCAN+rVV10 single point (38 atoms, 120 k-points): 32 s on 16 vCPUs (Intel Xeon).", "Together these used 14 vCPU-minutes."]}}